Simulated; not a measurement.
{"formula": "ScSe2", "space_group": "C2/m", "property": "Seebeck coefficient against doping and temperature", "of": {"carriers": "electrons"}, "method": {"name": "Boltzmann equation at a constant relaxation time, on HSE06's bands with spin–orbit coupling, as our own script fitted them to its levels and r²SCAN's", "program": "The DFT code and BoltzTraP2 26.3.1", "known_error": "In our only tests with gaps over 1 eV in r²SCAN, on three oxides and TiCoSb, whose gaps reach 2.2 eV, it fell short of all 14 measured coefficients, typically by a third."}, "notes": ["Each mass is that of one parabolic band with as many electrons and the same conductivity or Seebeck coefficient.", "The values without an axis are for grains of all orientations side by side. In so low a symmetry the axes are the conductivity's principal ones, which are found anew at each doping and temperature.", "While one sign of carrier conducts, the coefficient depends on how the relaxation time changes with energy, and not on its length. The second set of values has scattering in proportion to the density of states, which in doped crystals missed measurements by more, nearly always falling short, and sometimes had the wrong sign.", "The highest power factor is sought among the dopings of 10¹⁷ to 10²¹ per cm³ that give the coefficient the carriers' own sign, and leave the Fermi level within 0.5 eV of the gap.", "Doping only moves the Fermi level in the static crystal's bands, which is crude at 10²¹ per cm³. Phonon drag and polarons are left out, and whether the crystal can be so doped or so heated isn't calculated.", "The remaining notes are on the crystal's structure and ground state.", "The gap in r²SCAN is typically 20 to 30% too narrow, by our tests."], "structure": {"cell": {"a": 9.176, "b": 4.151, "c": 7.324, "beta": 95.02}, "sites": [["Sc", "4i", 0.1823, 0, 0.2171], ["Se", "4i", 0.1299, 0, 0.8503], ["Se", "4i", 0.3815, 0, 0.548]], "relaxed_in": "r²SCAN", "starting_structure": "a calculated one from the Alexandria database"}, "values": {"net_doping_per_cm3": [1e+18, 1e+19, 1e+20, 1e+21], "seebeck_coefficient_microvolt_per_K": {"300 K": [-554, -357, -172, -39], "600 K": [-638, -440, -246, -82], "900 K": [-689, -491, -295, -123]}, "seebeck_coefficient_with_scattering_by_density_of_states_microvolt_per_K": {"300 K": [-506, -311, -139, -22], "600 K": [-599, -401, -210, -38], "900 K": [-642, -444, -248, -60]}, "seebeck_coefficient_by_axis_microvolt_per_K": {"best conducting": {"300 K": [-553, -357, -173, -39], "600 K": [-640, -442, -248, -83], "900 K": [-690, -492, -296, -122]}, "second": {"300 K": [-556, -359, -172, -39], "600 K": [-639, -441, -246, -82], "900 K": [-689, -490, -294, -121]}, "third": {"300 K": [-552, -354, -168, -36], "600 K": [-633, -435, -240, -82], "900 K": [-686, -488, -293, -127]}}, "conductivity_over_relaxation_time_1e18_per_ohm_m_s": {"300 K": [0.036, 0.36, 3.6, 35], "600 K": [0.036, 0.36, 3.6, 33], "900 K": [0.034, 0.34, 3.4, 30]}, "conductivity_over_relaxation_time_by_axis_1e18_per_ohm_m_s": {"best conducting": {"300 K": [0.066, 0.66, 6.5, 65], "600 K": [0.065, 0.65, 6.5, 62], "900 K": [0.062, 0.62, 6.2, 56]}, "second": {"300 K": [0.025, 0.25, 2.5, 24], "600 K": [0.025, 0.25, 2.5, 23], "900 K": [0.024, 0.24, 2.3, 21]}, "third": {"300 K": [0.018, 0.18, 1.8, 16], "600 K": [0.018, 0.18, 1.7, 15], "900 K": [0.016, 0.16, 1.6, 14]}}, "undoped_seebeck_coefficient_microvolt_per_K": {"900 K": -217}, "undoped_seebeck_coefficient_with_scattering_by_density_of_states_microvolt_per_K": {"900 K": -605}, "undoped_seebeck_coefficient_by_axis_microvolt_per_K": {"best conducting": {"900 K": -312}, "second": {"900 K": -150}, "third": {"900 K": -31}}, "undoped_conductivity_over_relaxation_time_1e18_per_ohm_m_s": {"900 K": 0.00011}, "undoped_conductivity_over_relaxation_time_by_axis_1e18_per_ohm_m_s": {"best conducting": {"900 K": 0.00018}, "second": {"900 K": 7.8e-05}, "third": {"900 K": 6.4e-05}}, "undoped_carriers_of_each_sign_per_cm3": {"900 K": 1900000000000000.0}, "fermi_level_above_the_conduction_band_bottom_eV": {"300 K": [-0.1, -0.04, 0.04, 0.23], "600 K": [-0.25, -0.14, 0.0, 0.22], "900 K": [-0.43, -0.25, -0.06, 0.19]}, "conductivity_mass_in_electron_masses": {"300 K": [0.77, 0.77, 0.78, 0.81], "600 K": [0.78, 0.78, 0.79, 0.85], "900 K": [0.83, 0.83, 0.83, 0.93]}, "seebeck_mass_in_electron_masses": {"300 K": [1.6, 1.6, 1.6, 1.3], "600 K": [1.5, 1.5, 1.5, 1.4], "900 K": [1.5, 1.5, 1.5, 1.5]}, "highest_power_factor_over_relaxation_time_1e10_W_per_m_K2_s": {"300 K": 11, "600 K": 27, "900 K": 46}, "doping_at_that_power_factor_per_cm3": {"300 K": 2e+20, "600 K": 3e+20, "900 K": 7e+20}, "seebeck_coefficient_at_that_power_factor_microvolt_per_K": {"300 K": -136, "600 K": -149, "900 K": -146}, "gap_of_these_bands_eV": 1.9}, "ground_state": {"method": "r²SCAN", "program": "dft", "energy_above_hull_meV_per_atom": 98, "magnetic_order": "none"}, "notes_on_the_results": {"notes": ["The bands are r²SCAN's, corrected by a fit to HSE06's own levels at 55 k-points. Near the edges the fit misses a point that is left out of it by about 3 meV, on average.", "The bands have a gap of 1.90 eV, against a gap of 1.35 eV in r²SCAN with spin–orbit coupling.", "Within 0.3 eV of their bottom, the conduction bands have minima at a point near k = (0.94, 0, 0.17) (2 valleys) and at the zone-boundary point k = (0, 0, 0.5) (one valley, 0.02 eV higher). Here k is in the reciprocal axes of the conventional cell. Valleys with a barrier of under 15 meV between them count as one. Where two bands cross, the interpolation can make the crossing look like a valley.", "The sums count the calculated bands' states within 1.2 eV of the band edges, with BoltzTraP2's limit on the Fermi function's argument (fd._FD_XMAX) set to 60. For the second set, our script finds the mean squared velocity at each energy in bins of 0.005 meV, on up to eight randomly shifted k-meshes.", "BoltzTraP2 interpolated the bands from 608 k-points that symmetry leaves distinct, and misses further points near the edges by about 1 meV. As a check, the sums were repeated with those further points in the interpolation, with other random shifts. That changes the given tables of Seebeck coefficients and conductivities by 1% or less, with a coefficient's size taken as at least 86 μV/K and at most 500.", "The undoped values hang on the gap, and the coefficient above all on the assumption that electrons and holes have the same relaxation time. At 900 K they hold only for a perfect crystal, since a real one's defects can outnumber so few carriers. At 300 and 600 K so few carriers cross the gap that they aren't given.", "The remaining notes are on the crystal's structure and ground state.", "Another structure of this formula, one from Alexandria in space group C2/m too but with its atoms arranged differently, lies 40 meV per atom below the crystal."]}, "run_times": {"this_property": ["r²SCAN+SOC single point with band energies, 6 runs (6 atoms, 72 k-points): from 8 s (bands at 85 k-points) to 26 s (bands at 133 k-points) on 16 vCPUs, summing to 92 s.", "r²SCAN+SOC single point with band energies, 2 runs (6 atoms, 72 k-points): 18 s (bands at 4 k-points) and 22 s (bands at 12 k-points) on 4 vCPUs (Intel Xeon).", "Gaussian-process model of a hybrid's correction to the bands, 3 runs: 1 to 2 s each on 4 vCPUs (AMD EPYC), summing to 5 s.", "HSE06+SOC single point with band energies, 2 runs (6 atoms, 30 k-points, light settings): 49 s (bands at 19 k-points) and 70 s (bands at 24 k-points) on 16 vCPUs.", "BoltzTraP2, band interpolation and Boltzmann transport, 2 runs (6 atoms, 7 bands): 18 s (608 irreducible k-points) and 18 s (640 irreducible k-points) on 4 vCPUs (AMD EPYC).", "BoltzTraP2, band interpolation and search for valleys (6 atoms, 7 bands, 608 irreducible k-points): 6 s on 4 vCPUs (AMD EPYC).", "Together these used 62 vCPU-minutes."]}}